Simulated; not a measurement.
{"formula": "Sr2Mn2O5", "space_group": "Ima2", "property": "electric field gradients and quadrupole couplings", "method": {"name": "r²SCAN+U (U = 1.7 eV on Mn)", "program": "dft", "known_error": "In our tests on 74 crystals, none a known magnet or with a U, 83 quadrupole couplings lay typically 10% from the measured ones, but small ones can be far off, and in four salts with nearly degenerate d orbitals Fe's Mössbauer splittings were mostly 1.6 to 3 times too large."}, "notes": ["The gradients are for atoms at rest. Vzz is the tensor's principal value of largest size. A coupling is the size of eQVzz/h, for the isotope's tabulated quadrupole moment Q (Stone, IAEA, INDC(NDS)-0833, 2021). A site's number counts its element's sites in the structure's order.", "The remaining notes are on the crystal's structure and ground state.", "In our tests on oxides, the gap in r²SCAN with a U missed measured ones by 0.5 eV on average, and was about as often too wide as too narrow.", "r²SCAN+U can choose the wrong magnetic order, or give one to a crystal that really has none."], "caution": "The crystal's structure or ground state is in some doubt; see the notes after the results.", "structure": {"cell": {"a": 16.748, "b": 5.357, "c": 5.366}, "sites": [["Sr", "8c", 0.1107, 0.0049, 0], ["Mn", "4a", 0, 0, 0.4989], ["Mn", "4b", 0.25, 0.564, 0.9584], ["O", "4b", 0.25, 0.5951, 0.6061], ["O", "8c", 0.0007, 0.7494, 0.748], ["O", "8c", 0.1415, 0.0067, 0.5043]], "relaxed_in": "r²SCAN+U (U = 1.7 eV on Mn)", "starting_structure": "a calculated one from the Materials Project"}, "values": {"sites": {"Sr": {"Vzz_1e21_V_per_m2": -5.33, "asymmetry": 0.12, "isotope": "87Sr", "quadrupole_coupling_size_MHz": 39.3, "highest_NQR_line_MHz": 6.54}, "Mn1": {"Vzz_1e21_V_per_m2": 1.36, "asymmetry": 0.05, "isotope": "55Mn", "quadrupole_coupling_size_MHz": 10.9, "highest_NQR_line_MHz": 3.26}, "Mn2": {"Vzz_1e21_V_per_m2": -4.59, "asymmetry": 0.65, "Vzz_axis": "towards a neighbouring O", "isotope": "55Mn", "quadrupole_coupling_size_MHz": 36.6, "highest_NQR_line_MHz": 10.3}, "O1": {"Vzz_1e21_V_per_m2": -7.79, "asymmetry": 0.76, "isotope": "17O", "quadrupole_coupling_size_MHz": 4.82, "highest_NQR_line_MHz": 1.33}, "O2": {"Vzz_1e21_V_per_m2": 8.56, "asymmetry": 0.49, "isotope": "17O", "quadrupole_coupling_size_MHz": 5.3, "highest_NQR_line_MHz": 1.52}, "O3": {"Vzz_1e21_V_per_m2": 5.37, "asymmetry": 0.38, "isotope": "17O", "quadrupole_coupling_size_MHz": 3.32, "highest_NQR_line_MHz": 0.971}}}, "ground_state": {"method": "r²SCAN+U", "program": "dft", "energy_above_hull_meV_per_atom": 50, "magnetic_order": "ferrimagnetic"}, "notes_on_the_results": {"notes": ["By Löwdin's projections, Mn1's d orbitals hold 5.06 electrons, and dxy + dx²−y² − (dxz + dyz)/2 − dz² is −0.38, with z along the axis of Vzz; Mn2's d orbitals hold 5.11 electrons, and dxy + dx²−y² − (dxz + dyz)/2 − dz² is +0.22, with z along the axis of Vzz. These counts move charge from anions to cations, so they compare only between sites with like neighbours, and to about 0.03 electron. A positive imbalance makes Vzz more positive, but uneven p orbitals, which aren't counted, often outweigh it.", "The gradients are those of the magnetic state, whose order, uneven filling of the orbitals or slight distortion can give a site a gradient or an asymmetry that the structure's symmetry forbids. Where it makes a site's atoms differ, the largest is given. Vzz runs from +0.72 to +1.36 at Mn1 and from +3.95 to +5.37 at O3. An NQR line leaves out the hyperfine field of that order, which would split it.", "The remaining notes are on the crystal's structure and ground state.", "The crystal lies 50 meV per atom above another structure of this formula, a measured one (COD 1001352) in space group Pbam.", "In its magnetic order, a distortion shifts atoms by up to 0.03 Å, which is averaged out in the structure that is given.", "The electrons with a U may settle in several states, and this is the lowest that a search found in this cell."]}, "run_times": {"this_property": ["r²SCAN+U single point with electric field gradients (18 atoms, 392 k-points, spin-polarised): 94 s on 16 vCPUs (AMD EPYC).", "r²SCAN+U single point (18 atoms, 392 k-points, spin-polarised): 1.9 min on 16 vCPUs (AMD EPYC).", "Together these used 55 vCPU-minutes."]}}